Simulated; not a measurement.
{"subject": "A step of wet etching: the Ge–Te bond of GeH₂(OH)–TeGeH₃, attacked in water by OH⁻, with 3 further water molecules", "context": "The cluster is a free molecule that stands for one site of GeTe, with no lattice to hold it. The etchant is met in TMAH, KOH and ammonia baths. Clusters and etchants are crossed systematically, so this needn't be a workable etch, and one step's rate isn't a film's etch rate.", "cluster_smiles": "[OH][GeH2:1][Te:2][GeH3]", "etchant_smiles": "[OH-:3]", "numbered_atoms": "1 is the centre, 2 leaves it, and 3 or an atom like it attacks. Protons on N, O, S and halogens are free to move, so the names are of the starting forms.", "total_charge": -1, "method": {"search": "A learned potential (OrbMol-v2), with a correction for the solvent that we fitted to DFT, searched at random for the complexes, intermediates and saddles, with protons passing directly or by way of the other molecules. It kept only paths on which the named etchant breaks the named bond, though a water may bind the centre too, and which leave the cluster's other bonds whole. So an attack by another of the molecules, on another bond or on a capping group may be faster. Most of that search ran on a quicker network that we taught to copy the potential, which then refined the lowest. All structures are closed shells, so no path by way of radicals, or of the solid's own electrons and holes, was searched.", "structures_and_vibrations": "B3LYP-D4 in PySCF, in a C-PCM continuum of water with SMD's radii (but at least 2 Å for metals), then converged the lowest candidates, followed each saddle downhill to both its ends by relaxations in short steps, and gave the vibrations, by differences of its forces. Its basis is def2-SVP on H to F, and def2-TZVP on heavier atoms without the main groups' f functions, with diffuse functions on N, chalcogens and halogens. Every structure, vibration and energy here is from DFT or beyond. ", "energies": "Final energies are single points by PySCF, in the def2-TZVPD basis with density fitting, in SMD's continuum of water at 25 °C, with SMD18's radii for Br and I and at least 2 Å for each metal. Elements past Kr have def2's scalar-relativistic core potentials, and there is no other relativity, no spin–orbit coupling and no counterpoise correction. The second continuum is C-PCM, with 1.2 times the van der Waals radii (1.32 Å for H, and at least 2.4 Å for metals) and no surface tensions. The values in a vacuum are on the same structures. There most ions with two or more negative charges don't bind their last electrons, which only the basis holds in. CCSD(T) is a composite estimate of its basis limit in a vacuum, with ωB97M-V's solvation energy added: Hartree–Fock in quadruple zeta, MP2's correlation extrapolated from triple and quadruple zeta (both by PySCF), and Psi4's DLPNO-CCSD(T) less its local MP2 in triple zeta, with its normal cut-offs, but for a tight one on pairs and looser ones on triples. The bases are jun-cc-pV(n+d)Z for H, B to F and Al to Cl, cc-pwCVnZ for the d block, and aug-cc-pwCVnZ less its highest diffuse shell for the heavier p block, with core potentials from Cu on. The d block's outer cores and the heavier p block's d shells are correlated, and other cores are frozen. On 14 small reactions of ours, the local approximation was 0.014 eV (0.6% of their mean size) from canonical CCSD(T) on average, and at most 0.04 eV (3%), and bound every complex a little too weakly.", "charges_and_bond_orders": "Charges, Wiberg's bond orders (both in intrinsic atomic orbitals) and frontier levels are ωB97M-V's in SMD. Atoms are numbered by their lines in that point's own structure, and angles are in degrees.", "free_energies": "A free energy adds to each method's energy the zero-point and thermal terms of a rigid rotor and harmonic oscillator, with Grimme's free-rotor entropy for soft modes, at 1 mol/L. Each state is the lowest arrangement that was found for it, with no symmetry number or entropy of conformers, so values are for one bond. Changes of conformer and of hydrogen bonds, the moves of protons away from an intermediate's centre or within the reactants' and products' complexes, and a metal's uptake of water are all taken to be fast.", "barriers_and_rates": "The barrier is the largest rise in free energy along the path, from the separate reactants, their complex, or any intermediate that is reached before that rise's top. B3LYP-D4, with estimated thermal terms, judges which minima off the path are so reached. But where such a minimum seemed deep enough to raise the barrier, and its way in lay within about 30 kJ/mol of that top, ωB97M-V at 25 °C settles it for all methods. Every method's barrier is along the path that is lowest by ωB97M-V, which needn't be its own lowest. Rates are Eyring's, with no tunnelling or recrossing. The continuum is that of pure water at 25 °C at every temperature, which is a rough stand-in for a hot or concentrated bath, and its own entropy is counted in the energy. Bringing molecules together costs a gas's entropy here, so a barrier from the separate reactants probably grows too fast with temperature, by roughly 15 kJ/mol in 100 K, and these rates give no reliable activation energy."}, "known_errors": "These calculations missed their check against measurements, in every method. On 31 measured rates of molecules in water, ωB97M-V's barriers are 13 kJ/mol (17%) off on average, which is over a hundredfold in rate. It orders 49 of 53 clearly different pairs of molecules' rates rightly, but its differences are about as far off as the measured ones are large. Against 19 etch rates of Si, Ge and their compounds, each taken as one site's barrier, it's 27 kJ/mol (30%) off, and orders only 16 of 21 clear pairs rightly, so it doesn't predict selectivities. Its 22 activation energies are 30 kJ/mol (51%) too low on average. No molecule tested an oxidation, fluoride's attack on Si, or any bond of Si or Ge but Si–O, and nothing tested HfO₂, ZrO₂, a low-k film or any III–V compound but AlN. Water's own path also runs in such a bath, so a barrier above water's doesn't mean that this etchant slows the step. In our own tests, three new searches in place of the one, with an earlier and less thorough way of following them up, moved 102 barriers by 4 kJ/mol (6%) on average, 13 of them by over 10, and by at most 26. Converging and vibrating the structures again in a triple-zeta basis on every atom moved 21 smaller cases' barriers by 1.2 kJ/mol (1.4%) on average, and by at most 4. The forces leave out the grid's response. Adding it, on a finer grid, moved 34 structures' free energies by 0.3 kJ/mol on average (0.4% of a typical barrier), and by at most 3.", "separate_reactants": {"about": "The zero of every level is the cluster alone at 1 mol/L, and the etchant together with its waters at 1 mol/L, each in the continuum.", "cluster": {"centre": "Ge2", "centre's_charge": 0.75, "centre's_neighbours": [{"atoms": "Ge2–Te3", "group": "Te(Ge), which leaves", "length_ang": 2.576, "bond_order": 1.01, "charge": -0.18}, {"atoms": "Ge2–O1", "group": "OH", "length_ang": 1.825, "bond_order": 0.73, "charge": -0.89, "hydrogen_bonds_accepted": 0, "angle_from_the_leaving_atom": 111}, {"atoms": "Ge2–H6", "group": "H", "length_ang": 1.534, "bond_order": 0.93, "charge": -0.09, "angle_from_the_leaving_atom": 112}, {"atoms": "Ge2–H7", "group": "H", "length_ang": 1.539, "bond_order": 0.92, "charge": -0.09, "angle_from_the_leaving_atom": 108}], "highest_filled_eV": -8.332, "lowest_empty_eV": 0.651}, "etchant_with_its_waters": {"molecules": "OH⁻ + 3 H₂O", "highest_filled_eV": -9.85}}, "mechanism": "direct: no adduct of the new group was found to lie on the path", "lowest_path_found": [{"point": "the reactants' complex", "molecules": "Ge₂TeH₅O⁻ + 4 H₂O", "free_energy_at_25_C_kJ_per_mol": {"ωB97M-V": 9.6, "PBE0-D3(BJ)": 5.4, "r²SCAN-D4": 2.9, "LC-ωPBE-D3(BJ)": 10.7, "ωB97M-V in C-PCM": 4.6}, "energy_without_thermal_terms_by_ωB97M-V_kJ_per_mol": -58.5, "centre": "Ge2", "centre's_charge": 0.74, "centre's_neighbours": [{"atoms": "Ge2–Te3", "group": "Te(Ge), which leaves", "length_ang": 2.618, "bond_order": 0.93, "charge": -0.24}, {"atoms": "Ge2–O1", "group": "O", "length_ang": 1.763, "bond_order": 0.9, "charge": -0.97, "hydrogen_bonds_accepted": 3, "angle_from_the_leaving_atom": 111}, {"atoms": "Ge2–H10", "group": "H", "length_ang": 1.547, "bond_order": 0.91, "charge": -0.11, "angle_from_the_leaving_atom": 105}, {"atoms": "Ge2–H11", "group": "H", "length_ang": 1.547, "bond_order": 0.9, "charge": -0.12, "angle_from_the_leaving_atom": 107}]}, {"point": "saddle 1", "what": "Between the two ends of its descents, Ge2–O5 forms and Ge2–Te3 breaks.", "unstable_mode_per_cm": "98i", "that_mode_mostly_changes": ["Ge2–O5"], "free_energy_at_25_C_kJ_per_mol": {"ωB97M-V": 47.2, "PBE0-D3(BJ)": 47.8, "r²SCAN-D4": 41.9, "LC-ωPBE-D3(BJ)": 52.6, "ωB97M-V in C-PCM": 34.4}, "energy_without_thermal_terms_by_ωB97M-V_kJ_per_mol": -22.4, "centre": "Ge2", "centre's_charge": 0.78, "centre's_neighbours": [{"atoms": "Ge2–Te3", "group": "Te(Ge), which leaves", "length_ang": 2.639, "bond_order": 0.9, "charge": -0.28}, {"atoms": "Ge2–O1", "group": "OH", "length_ang": 1.822, "bond_order": 0.73, "charge": -0.87, "hydrogen_bonds_accepted": 1, "angle_from_the_leaving_atom": 101}, {"atoms": "Ge2–O5", "group": "OH", "length_ang": 2.672, "bond_order": 0.13, "charge": -0.94, "hydrogen_bonds_accepted": 2, "angle_from_the_leaving_atom": 178}, {"atoms": "Ge2–H10", "group": "H", "length_ang": 1.53, "bond_order": 0.91, "charge": -0.1, "angle_from_the_leaving_atom": 103}, {"atoms": "Ge2–H11", "group": "H", "length_ang": 1.53, "bond_order": 0.92, "charge": -0.08, "angle_from_the_leaving_atom": 104}]}, {"point": "the products' complex", "molecules": "GeH₄O₂ + GeTeH₃⁻ + 3 H₂O", "free_energy_at_25_C_kJ_per_mol": {"ωB97M-V": -27.5, "PBE0-D3(BJ)": -21.9, "r²SCAN-D4": -24.0, "LC-ωPBE-D3(BJ)": -22.1, "ωB97M-V in C-PCM": -36.2}, "energy_without_thermal_terms_by_ωB97M-V_kJ_per_mol": -105.2, "centre": "Ge2", "centre's_charge": 1.17, "centre's_neighbours": [{"atoms": "Ge2–Te3", "group": "Te(Ge), which leaves", "length_ang": 4.545, "bond_order": 0, "charge": -0.8}, {"atoms": "Ge2–O1", "group": "OH", "length_ang": 1.813, "bond_order": 0.74, "charge": -0.85, "hydrogen_bonds_accepted": 1}, {"atoms": "Ge2–O5", "group": "OH", "length_ang": 1.805, "bond_order": 0.76, "charge": -0.87, "hydrogen_bonds_accepted": 1}, {"atoms": "Ge2–H10", "group": "H", "length_ang": 1.53, "bond_order": 0.92, "charge": -0.1}, {"atoms": "Ge2–H11", "group": "H", "length_ang": 1.529, "bond_order": 0.92, "charge": -0.1}]}], "barrier": {"at_25_C_kJ_per_mol": {"ωB97M-V": 47.2, "PBE0-D3(BJ)": 47.8, "r²SCAN-D4": 41.9, "LC-ωPBE-D3(BJ)": 52.6, "ωB97M-V in C-PCM": 34.4}, "range_over_the_methods_kJ_per_mol": 18.2, "that_range_as_percent_of_ωB97M-V's_barrier": 39, "by_ωB97M-V_it_runs": "from the separate reactants to saddle 1", "its_parts_by_ωB97M-V_kJ_per_mol": {"energy_in_a_vacuum": -100.3, "the_continuum": 77.8, "zero_point_energy": 11.1, "thermal_enthalpy": -3.3, "minus_T_times_entropy": 61.8}, "the_same_rise_by_the_structures'_B3LYP-D4_kJ_per_mol": 50.5}, "rates": [{"celsius": 25, "barrier_by_ωB97M-V_kJ_per_mol": 47.2, "log10_of_the_rate_per_second_with_1_mol_per_L_of_etchant": {"ωB97M-V": 4.5, "PBE0-D3(BJ)": 4.4, "r²SCAN-D4": 5.5, "LC-ωPBE-D3(BJ)": 3.6, "ωB97M-V in C-PCM": 6.8}, "log10_of_the_dilute_rate_constant_from_the_separate_reactants_by_ωB97M-V_L_per_mol_s": 4.5}, {"celsius": 80, "barrier_by_ωB97M-V_kJ_per_mol": 58.4, "log10_of_the_rate_per_second_with_1_mol_per_L_of_etchant": {"ωB97M-V": 4.2, "PBE0-D3(BJ)": 4.1, "r²SCAN-D4": 5.0, "LC-ωPBE-D3(BJ)": 3.4, "ωB97M-V in C-PCM": 6.1}}], "another_path": {"mechanism": "associative: the centre takes a new group, and the bond breaks afterwards", "points": ["the reactants' complex", {"point": "saddle 2", "what": "Between the two ends of its descents, Ge2–O6 forms and H17 moves from O6 to O7.", "unstable_mode_per_cm": "784i", "that_mode_mostly_changes": ["O7–H17", "O6–H17"], "free_energy_at_25_C_kJ_per_mol": {"ωB97M-V": 40.7, "PBE0-D3(BJ)": 40.2, "r²SCAN-D4": 35.4, "LC-ωPBE-D3(BJ)": 42.5, "ωB97M-V in C-PCM": 33.8}, "energy_without_thermal_terms_by_ωB97M-V_kJ_per_mol": -14.3, "centre": "Ge2", "centre's_charge": 0.76, "centre's_neighbours": [{"atoms": "Ge2–Te3", "group": "Te(Ge), which leaves", "length_ang": 2.614, "bond_order": 0.93, "charge": -0.21}, {"atoms": "Ge2–O1", "group": "OH", "length_ang": 1.897, "bond_order": 0.6, "charge": -0.93, "hydrogen_bonds_accepted": 0, "angle_from_the_leaving_atom": 101}, {"atoms": "Ge2–O6", "group": "OH₂", "length_ang": 2.293, "bond_order": 0.27, "charge": -0.85, "hydrogen_bonds_accepted": 0, "angle_from_the_leaving_atom": 84}, {"atoms": "Ge2–H10", "group": "H", "length_ang": 1.536, "bond_order": 0.9, "charge": -0.12, "angle_from_the_leaving_atom": 116}, {"atoms": "Ge2–H11", "group": "H", "length_ang": 1.534, "bond_order": 0.91, "charge": -0.11, "angle_from_the_leaving_atom": 117}], "other_changing_bonds": [{"atoms": "O6–H17", "length_ang": 1.193, "bond_order": 0.45}, {"atoms": "O7–H17", "length_ang": 1.232, "bond_order": 0.42}]}, {"point": "intermediate 1", "what": "an adduct", "molecules": "Ge₂TeH₇O₂⁻ + 3 H₂O", "free_energy_at_25_C_kJ_per_mol": {"ωB97M-V": 28.7, "PBE0-D3(BJ)": 33.1, "r²SCAN-D4": 27.5, "LC-ωPBE-D3(BJ)": 34.6, "ωB97M-V in C-PCM": 20.0}, "energy_without_thermal_terms_by_ωB97M-V_kJ_per_mol": -46.2, "centre": "Ge2", "centre's_charge": 0.78, "centre's_neighbours": [{"atoms": "Ge2–Te3", "group": "Te(Ge), which leaves", "length_ang": 2.644, "bond_order": 0.89, "charge": -0.27}, {"atoms": "Ge2–O1", "group": "OH", "length_ang": 2.021, "bond_order": 0.46, "charge": -0.92, "hydrogen_bonds_accepted": 1, "angle_from_the_leaving_atom": 86}, {"atoms": "Ge2–O6", "group": "OH", "length_ang": 1.989, "bond_order": 0.49, "charge": -0.9, "hydrogen_bonds_accepted": 1, "angle_from_the_leaving_atom": 96}, {"atoms": "Ge2–H10", "group": "H", "length_ang": 1.544, "bond_order": 0.9, "charge": -0.13, "angle_from_the_leaving_atom": 116}, {"atoms": "Ge2–H11", "group": "H", "length_ang": 1.539, "bond_order": 0.9, "charge": -0.13, "angle_from_the_leaving_atom": 122}]}, {"point": "saddle 3", "what": "Between the two ends of its descents, Ge2–Te3 breaks.", "unstable_mode_per_cm": "109i", "that_mode_mostly_changes": ["Ge2–Te3"], "free_energy_at_25_C_kJ_per_mol": {"ωB97M-V": 48.0, "PBE0-D3(BJ)": 47.9, "r²SCAN-D4": 42.7, "LC-ωPBE-D3(BJ)": 57.6, "ωB97M-V in C-PCM": 35.9}, "energy_without_thermal_terms_by_ωB97M-V_kJ_per_mol": -30.4, "centre": "Ge2", "centre's_charge": 0.89, "centre's_neighbours": [{"atoms": "Ge2–Te3", "group": "Te(Ge), which leaves", "length_ang": 2.853, "bond_order": 0.64, "charge": -0.43}, {"atoms": "Ge2–O1", "group": "OH", "length_ang": 1.927, "bond_order": 0.58, "charge": -0.86, "hydrogen_bonds_accepted": 1, "angle_from_the_leaving_atom": 87}, {"atoms": "Ge2–O7", "group": "OH", "length_ang": 1.921, "bond_order": 0.59, "charge": -0.88, "hydrogen_bonds_accepted": 1, "angle_from_the_leaving_atom": 84}, {"atoms": "Ge2–H10", "group": "H", "length_ang": 1.544, "bond_order": 0.9, "charge": -0.13, "angle_from_the_leaving_atom": 98}, {"atoms": "Ge2–H11", "group": "H", "length_ang": 1.556, "bond_order": 0.87, "charge": -0.16, "angle_from_the_leaving_atom": 149}]}, "the products' complex"], "barrier_at_25_C_kJ_per_mol": {"ωB97M-V": 48.0, "PBE0-D3(BJ)": 47.9, "r²SCAN-D4": 42.7, "LC-ωPBE-D3(BJ)": 57.6, "ωB97M-V in C-PCM": 35.9}}, "net_reaction": {"about": "That bond's reaction with the neutral reagent, between separate molecules in the continuum with no explicit water, each at 1 mol/L but for water, which is pure. Against eight measured equilibria, ωB97M-V's net reactions are 28 kJ/mol (109%) too favourable for the four in which HF replaces a borate's OH, and 6 (47%) off on average for the rest.", "smiles": "O + [OH][GeH2][Te][GeH3] >> [GeH3][TeH] + [OH][GeH2][OH]", "free_energy_at_25_C_kJ_per_mol": {"ωB97M-V": 16.5, "PBE0-D3(BJ)": 28.8, "r²SCAN-D4": 19.6, "LC-ωPBE-D3(BJ)": 19.8, "CCSD(T)": 22.8, "ωB97M-V in C-PCM": 15.9}, "energy_without_thermal_terms_by_ωB97M-V_kJ_per_mol": 40.4}, "starts_in_the_search": 9064, "series": ["GeH₂(OH) bound to a chalcogen, in which what changes is the group that leaves", "GeH₂(OH)–TeGeH₃ with each etchant"], "structures_ang": {"the separate cluster": ["O -0.177 -1.857 -1.475", "Ge 0.936 -0.418 -1.333", "Te 1.473 0.083 1.137", "Ge -0.880 1.077 1.620", "H 0.217 -2.649 -1.076", "H 0.113 0.700 -1.985", "H 2.254 -0.745 -2.057", "H -1.179 2.175 0.584", "H -1.946 -0.029 1.546", "H -0.809 1.664 3.039"], "the reactants' complex": ["O 0.491 -0.965 -0.742", "Ge 1.523 0.242 -1.507", "Te 2.122 2.162 0.170", "Ge -0.349 2.920 0.377", "O -2.057 -0.377 -0.845", "O 0.618 -0.882 1.881", "O -2.181 -0.758 1.935", "O 1.189 -3.491 -0.967", "H -1.064 -0.590 -0.840", "H 2.879 -0.361 -1.942", "H 0.784 0.896 -2.700", "H -0.348 4.425 0.701", "H -1.060 2.145 1.499", "H -1.056 2.662 -0.967", "H -2.101 0.573 -1.034", "H 1.043 -0.026 2.056", "H 0.597 -0.926 0.870", "H -1.204 -0.789 2.054", "H -2.269 -0.603 0.967", "H 0.937 -2.518 -0.883", "H 1.504 -3.739 -0.086"], "saddle 1": ["O -1.379 0.365 0.342", "Ge -0.163 -0.407 1.458", "Te 0.030 1.443 3.329", "Ge 1.313 3.060 1.769", "O -0.276 -2.276 -0.449", "O -2.712 -1.746 -0.861", "O 0.102 1.271 -1.853", "O 1.328 -1.223 -2.153", "H -1.937 -0.317 -0.105", "H 1.241 -0.436 0.849", "H -0.717 -1.620 2.209", "H 2.034 4.093 2.655", "H 0.343 3.786 0.817", "H 2.337 2.255 0.947", "H -0.038 -3.142 -0.090", "H -2.831 -1.619 -1.814", "H -1.735 -2.078 -0.744", "H 0.589 0.430 -2.019", "H -0.461 1.048 -1.079", "H 0.727 -1.694 -1.461", "H 2.207 -1.194 -1.748"], "the products' complex": ["O 0.221 2.017 0.085", "Ge -1.451 1.891 0.773", "Te 2.559 0.100 1.944", "Ge 2.235 -1.495 -0.030", "O -1.965 0.162 0.710", "O -0.735 -1.328 2.691", "O -1.600 -0.883 -1.800", "O 0.396 0.897 -2.402", "H 0.890 1.554 0.649", "H -2.303 2.742 -0.171", "H -1.451 2.245 2.261", "H 0.749 -1.872 -0.234", "H 2.731 -0.876 -1.363", "H 3.017 -2.819 0.164", "H -1.171 -1.738 -1.641", "H 0.186 -1.002 2.625", "H -1.200 -0.837 1.974", "H -1.879 -0.227 -0.199", "H -0.862 -0.286 -2.086", "H 1.239 0.418 -2.435", "H 0.393 1.335 -1.514"], "saddle 2": ["O -2.599 -0.315 -1.858", "Ge -0.725 -0.059 -1.714", "Te -0.238 -1.344 0.509", "Ge -2.628 -2.246 0.927", "O 0.022 2.271 1.465", "O 1.541 0.291 -1.717", "O 2.271 1.683 0.128", "O 3.185 -0.066 1.931", "H -3.070 0.124 -1.133", "H -0.694 1.474 -1.630", "H -0.417 -0.794 -3.025", "H -2.555 -3.014 2.261", "H -3.063 -3.201 -0.200", "H -3.635 -1.087 1.050", "H -0.392 1.391 1.436", "H 2.027 -0.546 -1.660", "H 1.925 0.979 -0.822", "H 2.870 2.370 -0.198", "H 0.874 2.129 0.963", "H 2.883 0.611 1.258", "H 2.418 -0.651 2.032"], "intermediate 1": ["O -0.158 2.886 0.277", "Ge -0.592 1.074 1.060", "Te 1.807 0.331 0.237", "Ge 2.033 -1.998 1.334", "O -0.058 2.393 -2.327", "O -1.186 -0.741 1.614", "O -1.347 -0.096 -2.757", "O -1.310 -2.041 -0.703", "H 0.657 3.256 0.650", "H -0.660 1.633 2.498", "H -1.802 1.083 0.110", "H 3.538 -2.331 1.353", "H 1.286 -3.082 0.532", "H 1.491 -1.973 2.777", "H 0.869 2.210 -2.542", "H -0.049 2.618 -1.347", "H -0.640 -1.111 2.324", "H -1.276 -0.700 -1.985", "H -0.883 0.734 -2.506", "H -0.482 -2.535 -0.798", "H -1.237 -1.610 0.200"], "saddle 3": ["O -1.044 0.771 1.095", "Ge -1.080 -0.977 0.287", "Te 0.028 0.246 -2.040", "Ge -2.036 1.714 -2.514", "O 2.495 -2.254 0.459", "O 1.097 1.052 2.678", "O -0.144 -2.530 -0.347", "O 2.710 0.575 0.487", "H -0.952 1.478 0.437", "H -2.532 -1.133 -0.214", "H -0.886 -1.548 1.721", "H -3.313 0.945 -2.113", "H -2.088 2.037 -4.021", "H -1.991 3.040 -1.723", "H 0.263 0.940 2.138", "H 1.113 0.290 3.275", "H 2.190 0.767 1.306", "H 1.558 -2.380 0.173", "H -0.086 -2.519 -1.317", "H 2.613 -1.279 0.468", "H 2.083 0.765 -0.236"]}, "run_times": ["search by a learned potential (OrbMol-v2) plus a model of solvation, 2 runs (11 to 21 atoms): 298 to 1,413 s each on 16 vCPUs (AMD EPYC).", "convergence of saddles, with the descents to their ends, by B3LYP-D4 in C-PCM water, in PySCF, 3 runs (21 atoms): 551 to 681 s each on 8 vCPUs (AMD EPYC).", "relaxation of the lowest candidates by B3LYP-D4 in C-PCM water, in PySCF, 3 runs (21 atoms): 313 to 407 s each on 8 vCPUs (AMD EPYC).", "vibrations by B3LYP-D4 in C-PCM water, in PySCF, 6 runs (21 atoms): 481 to 828 s each on 16 vCPUs (AMD EPYC, Intel Xeon).", "def2-TZVPD single points in PySCF, in four functionals in SMD water, and in ωB97M-V also in C-PCM and a vacuum, 11 runs (3 to 21 atoms): 18 to 646 s each on 4 vCPUs (AMD EPYC, Intel Xeon).", "search by a learned potential (OrbMol-v2) plus a model of solvation, 4 runs (3 to 10 atoms): 10 to 240 s each on 4 vCPUs (AMD EPYC, Intel Xeon).", "relaxation of the lowest candidates by B3LYP-D4 in C-PCM water, in PySCF, 5 runs (3 to 11 atoms): 17 to 165 s each on 4 vCPUs (AMD EPYC).", "vibrations by B3LYP-D4 in C-PCM water, in PySCF, 5 runs (3 to 11 atoms): 7 to 281 s each on 4 vCPUs (AMD EPYC, Intel Xeon)."]}